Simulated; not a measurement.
{"material": "amorphous SiO₂/largely crystalline HfO₂ with an oxide layer of 50% Ga and 50% Mo", "family": "dipole layers between amorphous silica and largely crystalline hafnia", "design": {"dopant": "Ga", "codopant": "Mo", "share": 50}, "added_cations_1e14_per_cm2": {"Ga": 3.63, "Mo": 3.63}, "method": "Learned potentials made this structure. NEP89 quenched the two films, and PET-MAD relaxed them, and then, with every mass set to 25 u, melted the middle of the stack at 5000 K, held it at 3200 K for 4.5 ps, cooled it to 1400 K in 9 ps and then to 100 K, and relaxed it. r²SCAN at 500 eV (PAW, Γ point, dipole correction) then relaxed it for up to 12 steps, towards 0.12 eV/Å. Atoms tagged 0 stayed where the potentials put them, and those tagged 2 moved as one body. The undoped stacks' and crystalline oxides' values were calculated beforehand in the DFT code, with the same PAW files. A threshold shift is the vacuum step of a blank, which is the same stack with a layer of HfO₂, less this stack's.", "check_against_measurements": "This method missed its check: for six elements, differences between mean shifts were 0.32 V off, where 0.25 was allowed and predicting no change gives 0.44. That supports a large change's direction, and not its size. The other quantities are unchecked. No measured shift was compared for Ga. No measured shift was compared for Mo.", "limits": "There is no silicon channel, gate metal or fixed charge, and the layer was put at the interface by hand. The potentials have no explicit long-range electrostatics. PET-MAD's energies favour large dipoles more than r²SCAN's do, so it probably exaggerates differences between layers. The slab's free faces can set its gap. The melt's height is fixed by an assumed volume for each oxide, which the added thickness mostly repeats.", "note": "This is one small glass. Its step scatters from glass to glass by 0.6 to 1.2 V, depending on the layer, so only the mean of many is a prediction. A state's shares are as the DFT code divides it among the atoms, and another division would give other shares.", "zero_of_the_shifts": "The blank only adds HfO₂ to HfO₂, which should shift nothing, yet its vacuum step lies 0.26 ± 0.05 V from that of the stack with no layer, for an unknown cause. So the zero of these shifts is unsure by about that much, and those from the blank were mostly more negative than the measured ones.", "threshold_shift_of_all_cells_V": {"mean": -0.004, "standard_error": 0.075, "cells": 128, "mean_from_the_stack_with_no_layer": 0.261}, "r2SCAN": {"vacuum_step_hafnia_less_silica_eV": -0.18, "slab_gap_eV": 2.587, "highest_filled_state_shares": {"Si": 0.0, "O": 0.95, "Hf": 0.05, "Ga": 0.0, "Mo": 0.0}, "lowest_empty_state_shares": {"Si": 0.0, "O": 0.4, "Hf": 0.01, "Ga": 0.07, "Mo": 0.52}, "threshold_shift_V": -1.421, "largest_force_left_eV_per_angstrom": 0.071, "dopants": {"Ga": {"effective_coordination_number": 4.01, "oxygen_bond_angstrom": 1.858, "share_of_its_oxygens_on_Si": 0.12, "share_of_its_oxygens_on_Hf": 0.44}, "Mo": {"effective_coordination_number": 3.73, "oxygen_bond_angstrom": 1.763, "share_of_its_oxygens_on_Si": 0.06, "share_of_its_oxygens_on_Hf": 0.38}}, "Si_O_Si_bridges": 47, "oxygens_on_one_Si": 2, "O_O_bonds": 0}, "structure_from_the_learned_potentials": {"cell_angstrom": [10.5, 10.5, 30.0], "elements": "Si Si Si Si O Si O O O O O O O O Si O Si O O O O Si Si O Si O Si Si O Si O Si O O Si O O Si Si O Si O O O Si O Si O O O O O O O O Si O O O Si O O O O O O Si O O O Si O O O O Hf Hf Hf O O Hf O Hf O Hf O O Hf O O Hf Hf O O Hf Hf O O Hf Hf O O O O Hf O O Hf O Hf O O Hf O O O O O O O Hf O O O O Hf Hf O O O O O Hf Hf O O O O O O O O Hf Hf O Ga O O O O O Mo Ga O O O Ga O Mo Mo Mo O O O O O O Ga O O", "tags": "10110101010010101001100110010000001010010001110011011111001011010101111012222222211112211112212111111122111221212121221211121121221112221212222211111111111111111111111111", "positions_angstrom": [[5.204, 9.934, 11.866], [0.029, 0.477, 6.373], [3.955, 1.951, 11.748], [1.392, 1.145, 10.059], [0.359, 4.674, 5.734], [9.286, 2.518, 11.121], [9.82, 3.483, 7.756], [8.633, 1.197, 11.806], [0.684, 6.24, 7.944], [6.799, 9.692, 12.046], [0.181, 1.954, 5.722], [3.672, 9.9, 8.026], [10.164, 7.627, 10.169], [10.15, 7.222, 5.745], [4.46, 3.884, 9.661], [7.643, 7.976, 5.823], [10.278, 6.26, 9.273], [6.54, 6.491, 7.621], [8.519, 3.264, 5.453], [4.956, 10.224, 10.284], [1.343, 8.305, 12.214], [5.299, 6.483, 8.633], [2.772, 0.63, 7.424], [3.74, 3.181, 12.74], [8.27, 10.132, 11.494], [7.267, 3.893, 7.676], [9.726, 9.904, 8.894], [2.041, 5.177, 11.054], [4.418, 3.445, 8.125], [9.18, 8.419, 6.25], [9.658, 9.838, 5.574], [4.358, 3.107, 6.554], [4.987, 6.878, 5.542], [2.139, 1.494, 8.652], [10.21, 4.922, 12.87], [1.559, 10.446, 6.582], [4.17, 8.707, 12.315], [0.732, 6.16, 6.314], [6.57, 6.749, 6.033], [5.225, 7.957, 9.251], [3.713, 6.039, 6.205], [9.44, 8.628, 7.869], [3.912, 6.239, 7.809], [4.89, 2.606, 10.556], [4.171, 9.177, 9.352], [2.949, 6.443, 11.463], [8.556, 4.02, 8.631], [9.779, 0.637, 7.818], [4.762, 0.806, 12.581], [9.902, 6.477, 12.512], [2.232, 6.563, 5.812], [0.268, 2.216, 10.533], [5.356, 5.263, 9.726], [9.32, 9.092, 12.196], [8.353, 3.089, 9.924], [10.318, 7.894, 11.791], [7.074, 5.351, 5.383], [8.817, 5.601, 8.954], [9.372, 3.764, 12.161], [9.993, 3.36, 6.145], [0.644, 5.322, 10.277], [2.578, 1.219, 11.179], [3.708, 4.437, 5.857], [0.57, 10.221, 9.817], [3.584, 1.677, 6.466], [1.351, 4.686, 12.522], [7.146, 3.866, 6.051], [2.938, 4.186, 10.194], [2.833, 8.638, 10.087], [8.436, 9.968, 9.88], [2.834, 8.063, 11.598], [5.812, 2.971, 5.821], [0.73, 0.327, 20.974], [0.738, 6.616, 24.565], [7.741, 6.616, 24.557], [4.241, 10.497, 23.087], [5.99, 2.662, 24.188], [7.74, 10.499, 23.089], [5.99, 4.132, 22.795], [9.492, 6.661, 22.602], [9.489, 2.661, 24.194], [5.962, 0.158, 19.131], [4.184, 9.502, 19.389], [10.41, 6.068, 18.633], [0.721, 9.579, 19.414], [5.991, 6.66, 22.602], [9.491, 4.133, 22.803], [4.207, 4.24, 19.327], [0.694, 8.093, 20.815], [4.282, 5.505, 20.972], [7.782, 9.574, 19.303], [7.741, 5.247, 23.084], [7.736, 3.809, 24.615], [2.559, 5.531, 19.077], [0.74, 5.249, 23.09], [7.512, 4.075, 19.032], [4.218, 2.796, 20.834], [4.323, 7.992, 20.698], [0.878, 4.212, 19.022], [2.487, 1.708, 20.477], [3.224, 5.302, 14.531], [7.621, 2.762, 20.654], [2.487, 1.413, 22.605], [2.489, 9.385, 22.804], [9.464, 1.822, 20.487], [2.608, 3.013, 18.897], [9.687, 7.192, 16.044], [0.738, 10.499, 23.09], [5.992, 1.409, 22.604], [6.043, 6.837, 20.429], [2.486, 6.664, 22.606], [5.936, 5.488, 18.973], [4.24, 5.248, 23.086], [5.806, 2.975, 18.901], [4.242, 6.614, 24.56], [2.225, 1.259, 16.467], [9.489, 9.384, 22.798], [4.241, 3.807, 24.613], [4.173, 0.261, 20.969], [5.991, 9.382, 22.798], [5.923, 1.642, 20.501], [7.76, 0.258, 20.959], [7.882, 5.482, 20.667], [0.74, 1.367, 24.565], [0.706, 5.516, 20.959], [9.595, 6.854, 20.422], [2.49, 2.661, 24.19], [9.455, 0.392, 19.009], [7.739, 9.058, 24.615], [0.737, 9.059, 24.616], [7.761, 8.027, 20.604], [4.223, 9.649, 17.174], [2.463, 6.878, 20.522], [2.489, 7.912, 24.191], [4.241, 9.056, 24.614], [0.74, 3.809, 24.618], [0.696, 3.891, 17.05], [7.74, 1.366, 24.564], [2.427, 8.304, 19.046], [4.239, 1.365, 24.559], [2.49, 4.134, 22.801], [9.489, 1.412, 22.608], [5.99, 7.91, 24.188], [9.489, 7.91, 24.188], [5.988, 8.211, 18.718], [2.472, 3.733, 13.824], [5.004, 7.303, 15.96], [7.417, 9.671, 16.97], [0.778, 2.796, 20.622], [7.45, 6.229, 14.759], [9.916, 1.124, 16.071], [8.774, 5.704, 15.65], [0.376, 7.395, 17.448], [7.645, 2.191, 17.327], [9.893, 4.767, 14.464], [9.567, 8.364, 18.829], [0.745, 2.449, 16.035], [2.58, 9.519, 14.947], [2.481, 10.04, 16.538], [3.622, 6.108, 16.066], [8.148, 0.887, 16.329], [2.47, 0.257, 18.991], [0.918, 9.258, 17.179], [9.439, 3.419, 19.118], [2.122, 6.882, 16.608], [4.112, 4.818, 17.087], [8.123, 4.923, 17.089], [5.829, 8.653, 16.935], [7.398, 1.097, 14.834], [1.202, 2.652, 14.327]]}, "structure_after_r2SCAN": {"cell_angstrom": [10.5, 10.5, 30.0], "elements": "Si Si Si Si O Si O O O O O O O O Si O Si O O O O Si Si O Si O Si Si O Si O Si O O Si O O Si Si O Si O O O Si O Si O O O O O O O O Si O O O Si O O O O O O Si O O O Si O O O O Hf Hf Hf O O Hf O Hf O Hf O O Hf O O Hf Hf O O Hf Hf O O Hf Hf O O O O Hf O O Hf O Hf O O Hf O O O O O O O Hf O O O O Hf Hf O O O O O Hf Hf O O O O O O O O Hf Hf O Ga O O O O O Mo Ga O O O Ga O Mo Mo Mo O O O O O O Ga O O", "tags": "10110101010010101001100110010000001010010001110011011111001011010101111012222222211112211112212111111122111221212121221211121121221112221212222211111111111111111111111111", "positions_angstrom": [[5.197, 9.949, 11.864], [0.029, 0.477, 6.373], [3.926, 1.965, 11.765], [1.391, 1.141, 10.06], [0.359, 4.674, 5.734], [9.302, 2.534, 11.148], [9.82, 3.483, 7.756], [8.646, 1.199, 11.811], [0.684, 6.24, 7.944], [6.796, 9.716, 12.036], [0.181, 1.954, 5.722], [3.672, 9.9, 8.026], [10.176, 7.609, 10.181], [10.15, 7.222, 5.745], [4.441, 3.89, 9.665], [7.643, 7.976, 5.823], [10.294, 6.236, 9.293], [6.54, 6.491, 7.621], [8.519, 3.264, 5.453], [4.942, 10.226, 10.282], [1.342, 8.316, 12.217], [5.299, 6.483, 8.633], [2.772, 0.63, 7.424], [3.658, 3.187, 12.744], [8.276, 10.136, 11.501], [7.267, 3.893, 7.676], [9.726, 9.904, 8.894], [2.036, 5.151, 11.126], [4.418, 3.445, 8.125], [9.18, 8.419, 6.25], [9.658, 9.838, 5.574], [4.358, 3.107, 6.554], [4.987, 6.878, 5.542], [2.139, 1.494, 8.652], [10.228, 4.923, 12.954], [1.559, 10.446, 6.582], [4.166, 8.719, 12.305], [0.732, 6.16, 6.314], [6.57, 6.749, 6.033], [5.225, 7.96, 9.244], [3.713, 6.039, 6.205], [9.44, 8.628, 7.869], [3.912, 6.239, 7.809], [4.865, 2.621, 10.573], [4.165, 9.172, 9.356], [2.938, 6.432, 11.512], [8.556, 4.02, 8.631], [9.779, 0.637, 7.818], [4.758, 0.822, 12.576], [9.922, 6.474, 12.55], [2.232, 6.563, 5.812], [0.272, 2.213, 10.539], [5.352, 5.261, 9.723], [9.312, 9.08, 12.195], [8.373, 3.113, 9.946], [10.32, 7.882, 11.807], [7.074, 5.351, 5.383], [8.817, 5.601, 8.954], [9.413, 3.757, 12.212], [9.993, 3.36, 6.145], [0.647, 5.304, 10.317], [2.574, 1.198, 11.176], [3.708, 4.437, 5.857], [0.573, 10.217, 9.809], [3.584, 1.677, 6.466], [1.369, 4.677, 12.612], [7.146, 3.866, 6.051], [2.926, 4.203, 10.202], [2.835, 8.608, 10.086], [8.443, 9.971, 9.884], [2.832, 8.053, 11.608], [5.812, 2.971, 5.821], [1.027, 0.158, 21.324], [1.024, 6.451, 24.922], [8.028, 6.451, 24.915], [4.528, 10.332, 23.444], [6.277, 2.497, 24.545], [8.027, 10.334, 23.446], [6.277, 3.967, 23.152], [9.779, 6.496, 22.959], [9.776, 2.496, 24.552], [6.251, -0.015, 19.501], [4.464, 9.326, 19.753], [10.623, 5.85, 18.977], [1.001, 9.4, 19.776], [6.278, 6.495, 22.959], [9.778, 3.968, 23.161], [4.477, 4.066, 19.672], [0.96, 7.917, 21.156], [4.565, 5.341, 21.314], [8.055, 9.405, 19.664], [8.028, 5.082, 23.442], [8.023, 3.644, 24.972], [2.82, 5.349, 19.441], [1.027, 5.084, 23.448], [7.787, 3.886, 19.378], [4.488, 2.639, 21.187], [4.62, 7.832, 21.069], [1.146, 4.011, 19.334], [2.763, 1.536, 20.82], [3.352, 5.197, 14.79], [7.894, 2.598, 20.997], [2.774, 1.248, 22.962], [2.776, 9.22, 23.161], [9.742, 1.646, 20.845], [2.894, 2.827, 19.23], [9.846, 7.03, 16.375], [1.025, 10.334, 23.448], [6.279, 1.244, 22.962], [6.318, 6.658, 20.781], [2.773, 6.498, 22.964], [6.22, 5.314, 19.304], [4.527, 5.083, 23.443], [6.076, 2.797, 19.252], [4.529, 6.449, 24.918], [2.435, 1.051, 16.649], [9.776, 9.219, 23.156], [4.528, 3.642, 24.97], [4.437, 0.1, 21.311], [6.278, 9.216, 23.155], [6.194, 1.479, 20.861], [8.055, 0.096, 21.311], [8.156, 5.309, 21.022], [1.026, 1.202, 24.923], [0.98, 5.35, 21.31], [9.866, 6.654, 20.788], [2.777, 2.496, 24.548], [9.741, 0.201, 19.37], [8.025, 8.893, 24.972], [1.024, 8.894, 24.973], [8.029, 7.862, 20.942], [4.494, 9.547, 17.546], [2.745, 6.7, 20.881], [2.776, 7.747, 24.549], [4.528, 8.891, 24.972], [1.027, 3.644, 24.975], [0.954, 3.653, 17.37], [8.027, 1.202, 24.921], [2.731, 8.132, 19.414], [4.526, 1.2, 24.917], [2.777, 3.969, 23.159], [9.776, 1.247, 22.965], [6.277, 7.745, 24.545], [9.776, 7.746, 24.545], [6.236, 8.028, 19.056], [2.526, 3.734, 13.99], [5.1, 7.172, 16.34], [7.647, 9.498, 17.288], [1.059, 2.627, 20.957], [7.518, 6.195, 15.15], [10.099, 0.959, 16.305], [8.899, 5.594, 15.902], [0.501, 7.224, 17.816], [7.921, 1.997, 17.712], [9.938, 4.772, 14.544], [9.833, 8.168, 19.16], [0.966, 2.257, 16.288], [2.864, 9.166, 15.393], [2.727, 9.852, 16.924], [3.751, 5.94, 16.381], [8.341, 0.72, 16.646], [2.728, 0.087, 19.294], [1.171, 9.066, 17.552], [9.708, 3.226, 19.464], [2.243, 6.626, 16.981], [4.283, 4.659, 17.387], [8.373, 4.705, 17.316], [6.041, 8.483, 17.288], [7.516, 0.996, 15.199], [1.325, 2.618, 14.57]]}, "run_times": ["melt and quench of 2 cells with the learned potential PET-MAD, 64 runs (170 atoms): 2,516 to 6,238 s each on 4 vCPUs (AMD EPYC, Intel Xeon).", "r²SCAN relaxation, 128 runs (170 atoms): 104 to 777 s each on 16 vCPUs (AMD EPYC, Intel Xeon).", "HSE06 single point, 4 runs (170 atoms): 717 to 987 s each on 16 vCPUs (AMD EPYC, Intel Xeon)."]}